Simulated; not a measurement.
{"formula": "CuSeO3", "space_group": "C2/m", "property": "electric field gradients and quadrupole couplings", "method": {"name": "r²SCAN+U+rVV10 (U = 3 eV on Cu)", "program": "dft", "known_error": "In our tests on 74 crystals, none a known magnet or with a U, 83 quadrupole couplings lay typically 10% from the measured ones, but small ones can be far off, and in four salts with nearly degenerate d orbitals Fe's Mössbauer splittings were mostly 1.6 to 3 times too large."}, "notes": ["The gradients are for atoms at rest. Vzz is the tensor's principal value of largest size. A coupling is the size of eQVzz/h, for the isotope's tabulated quadrupole moment Q (Stone, IAEA, INDC(NDS)-0833, 2021). A site's number counts its element's sites in the structure's order.", "The gradients are those of the magnetic state, whose order, uneven filling of the orbitals or slight distortion can give a site a gradient or an asymmetry that the structure's symmetry forbids. Where it makes a site's atoms differ, the largest is given. An NQR line leaves out the hyperfine field of that order, which would split it.", "The remaining notes are on the crystal's structure and ground state.", "In our tests on ten oxides and oxychlorides of divalent Cu, the gap in r²SCAN with a U missed measured ones by 0.4 eV on average, and was from 1.0 too narrow to 0.4 too wide.", "r²SCAN+U+rVV10 can choose the wrong magnetic order, or give one to a crystal that really has none."], "caution": "The crystal's structure or ground state is in some doubt; see the notes after the results.", "structure": {"cell": {"a": 5.215, "b": 8.205, "c": 6.51, "beta": 106.08}, "sites": [["Cu", "4g", 0, 0.1796, 0], ["Se", "4i", 0.3309, 0, 0.6905], ["O", "4i", 0.0913, 0, 0.8314], ["O", "8j", 0.029, 0.3381, 0.7884]], "relaxed_in": "r²SCAN+U+rVV10 (U = 3 eV on Cu)", "starting_structure": "a calculated one from the Alexandria database"}, "values": {"sites": {"Cu": {"Vzz_1e21_V_per_m2": -16.4, "asymmetry": 0.01, "Vzz_axis": "at 84° to its shortest bond (to O)", "isotope": "63Cu", "quadrupole_coupling_size_MHz": 87.0, "highest_NQR_line_MHz": 43.5}, "Se": {"Vzz_1e21_V_per_m2": -35.4, "asymmetry": 0.21}, "O1": {"Vzz_1e21_V_per_m2": 14.5, "asymmetry": 0.59, "isotope": "17O", "quadrupole_coupling_size_MHz": 8.99, "highest_NQR_line_MHz": 2.54}, "O2": {"Vzz_1e21_V_per_m2": 14.5, "asymmetry": 0.4, "isotope": "17O", "quadrupole_coupling_size_MHz": 8.99, "highest_NQR_line_MHz": 2.62}}}, "ground_state": {"method": "r²SCAN+U+rVV10", "program": "dft", "energy_above_hull_meV_per_atom": 39, "magnetic_order": "antiferromagnetic"}, "notes_on_the_results": {"notes": ["By Löwdin's projections, Cu's d orbitals hold 9.26 electrons, and dxy + dx²−y² − (dxz + dyz)/2 − dz² is −0.65, with z along the axis of Vzz. These counts move charge from anions to cations, so they compare only between sites with like neighbours, and to about 0.03 electron. A positive imbalance makes Vzz more positive, but uneven p orbitals, which aren't counted, often outweigh it.", "The remaining notes are on the crystal's structure and ground state.", "The crystal lies 39 meV per atom above another structure of this formula, one from the Materials Project in space group Pbca.", "The electrons with a U may settle in several states, and this is the lowest that a search found in this cell."]}, "run_times": {"this_property": ["r²SCAN+U+rVV10 single point with electric field gradients (20 atoms, 147 k-points, spin-polarised): 24 s on 16 vCPUs (AMD EPYC).", "r²SCAN+U+rVV10 single point (20 atoms, 147 k-points, spin-polarised): 61 s on 16 vCPUs (Intel Xeon).", "Together these used 23 vCPU-minutes."]}}